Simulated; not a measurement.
{"material": "amorphous Si₅₄B₂₁Al₁₆Y₉ oxynitride with 47% N", "family": "silicate glasses and oxynitrides", "design": {"base": "Si", "second": "Y", "second_percent": 9, "third": "B", "third_percent": 21, "fourth": "Al", "fourth_percent": 16, "nitrogen": 47}, "nominal_atomic_percent": {"Al": 6.58, "B": 8.63, "N": 27.68, "O": 31.22, "Si": 22.19, "Y": 3.7}, "method": "One cell of this glass, which learned potentials quenched from the melt and DFT then relaxed. One cell's values scatter about the glass's. Springs kept the hot anions from pairing. So fast a quench leaves more disorder than a real glass has, and the composition may really crystallise or unmix. VASP then calculated the cells in r²SCAN+rVV10 at one k-point, without spin. A cell counts as relaxed if no force is over 0.15 eV/Å. A learned potential proposes how the ions follow a strain or a field, and directions in which it slides are pinned. That can leave one cell's modulus a fifth too high. The moduli are Voigt's averages, an upper bound. Neighbours are counted within 1.32 times the cation's usual distance to its three nearest anions, and their means are over the cations. The mean bond length averages each kind of bond's median. The formation energy is from the elements' crystals and molecules, whose runs had their own cutoff and k-meshes, with no correction. The electrons' responses are plain r²SCAN's. The spectrum is of independent electrons on a finer mesh, with the empty bands raised by HSE06's shift. Tauc's line is fitted where α is 30,000 to 200,000 per cm, and no gap is given where it ends well below the cells' lowest transitions. The index is at 633 nm, from ε∞ in a finite field, with that spectrum's dispersion.", "check_against_measurements": {"summary": "Against measurements on dense films and bulk glasses of oxides and oxynitrides, this method's mean error, and its root-mean-square error in a change, were: density 1% low and 5% (45 cases); Young's modulus 18% low and 21% (29 cases); index 1% high and 3% (34 cases); dielectric constant κ 3% low and 37% (76 cases); Tauc gap 13% low and 23% (31 cases, and 1 with no value). Over amorphous materials of all sorts, they were 1% high and 2% for 50 bond lengths, and 1% high and 13% for 53 coordination numbers. No formation energy or thermal conductivity was compared.", "properties": {"density": {"bar": "met", "least_change_taken_as_resolved": "12%"}, "Young's modulus": {"bar": "missed, with an error in a change of 21% (23% among films), against a bar of 11% and 64% for predicting no change", "least_change_taken_as_resolved": "26%"}, "refractive index": {"bar": "missed, with an error in a change of 4.1% among films, against a bar of 3.5% and 19% for predicting no change", "least_change_taken_as_resolved": "7%"}, "dielectric constant κ": {"bar": "missed, with an error in a change of 37% (45% among films), against a bar of 15% and 90% for predicting no change", "least_change_taken_as_resolved": "45%"}, "Tauc gap": {"bar": "missed, with an error in a change of 23%, against a bar of 9% and 39% for predicting no change", "least_change_taken_as_resolved": "26%"}, "mean bond length": {"bar": "missed, with an error in a change of 2.7% among films, against a bar of 2% and 22% for predicting no change", "least_change_taken_as_resolved": "4%"}, "mean coordination number": {"bar": "missed, with an error in a change of 13% (15% among films), against a bar of 10% and 69% for predicting no change", "least_change_taken_as_resolved": "17%"}}}, "caution": "Some of these results are doubtful; see the notes after them.", "atoms_in_the_cell": {"Al": 6, "B": 8, "N": 28, "O": 31, "Si": 23, "Y": 4}, "density_g_per_cm3": 3.083, "youngs_modulus_gpa": 134.453, "mean_coordination": 4.073, "mean_bond_length_angstrom": 1.78, "formation_energy_ev_per_atom": -2.059, "static_dielectric_constant": 8.478, "refractive_index": 1.839, "tauc_gap_ev": 5.136, "bulk_modulus_gpa": 100.293, "shear_modulus_gpa": 52.662, "electronic_dielectric_constant": 3.303, "hse06_gap_between_levels_at_gamma_ev": 4.57, "failures": [], "structure_from_the_learned_potential": {"cubic_cell_side_angstrom": 10.482, "positions_angstrom": {"Al": [[9.827, 1.427, 6.741], [2.437, 1.363, 5.368], [9.42, 7.884, 1.19], [5.307, 6.3, 6.366], [0.408, 9.425, 8.737], [0.549, 4.086, 6.542]], "B": [[0.49, 6.991, 5.964], [7.084, 2.473, 0.984], [7.521, 3.932, 5.731], [0.146, 9.996, 1.071], [7.376, 0.402, 5.377], [7.275, 1.775, 8.975], [6.956, 9.131, 10.168], [7.387, 8.871, 1.837]], "N": [[7.572, 5.187, 9.743], [1.35, 8.119, 5.881], [9.606, 7.13, 5.215], [1.616, 5.148, 9.48], [5.654, 9.665, 0.016], [4.084, 4.262, 0.154], [5.946, 1.386, 8.926], [7.088, 9.478, 2.949], [6.935, 10.078, 6.462], [9.756, 9.92, 7.395], [3.005, 8.255, 3.551], [7.92, 3.833, 4.29], [2.028, 0.731, 3.605], [4.129, 2.127, 5.982], [4.562, 10.093, 2.538], [10.205, 2.13, 3.134], [5.878, 5.623, 3.039], [7.65, 8.29, 0.662], [3.446, 10.036, 5.337], [7.985, 4.952, 6.63], [1.028, 0.646, 1.048], [5.24, 3.278, 3.561], [7.36, 3.761, 1.536], [4.414, 4.938, 5.518], [10.028, 3.815, 0.247], [6.339, 0.981, 4.418], [3.707, 1.299, 0.217], [6.277, 1.389, 1.376]], "O": [[10.284, 4.773, 3.881], [0.73, 5.801, 6.56], [4.3, 7.588, 5.747], [2.097, 6.807, 1.11], [0.905, 0.917, 6.067], [1.726, 0.112, 8.891], [8.713, 0.75, 5.288], [0.241, 3.198, 8.049], [4.965, 7.58, 1.585], [8.849, 6.805, 2.555], [3.188, 8.974, 0.224], [3.81, 6.626, 9.43], [6.557, 3.038, 6.133], [2.298, 2.874, 1.979], [10.109, 6.744, 0.103], [10.189, 9.392, 10.383], [3.59, 4.241, 7.924], [9.844, 3.032, 5.748], [1.909, 2.621, 9.937], [2.048, 3.413, 5.861], [3.168, 5.547, 3.162], [8.289, 7.081, 7.693], [1.535, 7.856, 9.151], [5.87, 6.046, 7.974], [0.836, 6.959, 3.283], [8.268, 1.397, 8.063], [10.169, 9.293, 2.175], [3.879, 8.942, 8.106], [6.783, 6.98, 5.46], [7.561, 9.431, 9.022], [7.74, 2.452, 10.178]], "Si": [[3.313, 5.032, 9.311], [2.915, 8.382, 5.393], [3.574, 3.744, 6.377], [2.077, 0.91, 10.212], [8.253, 6.611, 6.115], [5.342, 0.888, 10.417], [1.147, 6.566, 10.272], [8.121, 10.114, 7.682], [2.325, 6.875, 2.723], [3.189, 8.158, 9.265], [6.75, 4.133, 3.114], [9.895, 6.328, 3.674], [4.536, 9.052, 1.128], [3.199, 2.932, 0.635], [9.583, 3.294, 4.091], [3.216, 10.015, 3.604], [6.094, 0.423, 2.827], [7.451, 5.7, 8.174], [8.458, 4.098, 0.148], [5.532, 2.373, 4.998], [1.159, 1.706, 2.463], [4.505, 4.852, 3.81], [0.641, 3.717, 9.548]], "Y": [[10.476, 9.799, 4.808], [5.582, 7.833, 3.76], [5.779, 5.724, 0.645], [4.861, 0.101, 7.15]]}}, "structure_relaxed_by_dft": {"cubic_cell_side_angstrom": 10.482, "positions_angstrom": {"Al": [[9.826, 1.412, 6.74], [2.432, 1.361, 5.37], [9.439, 7.895, 1.159], [5.295, 6.302, 6.373], [0.414, 9.406, 8.732], [0.54, 4.08, 6.546]], "B": [[0.482, 6.988, 5.979], [7.084, 2.468, 0.973], [7.531, 3.928, 5.745], [0.166, 9.993, 1.085], [7.368, 0.38, 5.366], [7.271, 1.792, 8.93], [6.959, 9.138, 10.177], [7.404, 8.884, 1.862]], "N": [[7.591, 5.215, 9.754], [1.344, 8.111, 5.903], [9.598, 7.135, 5.204], [1.624, 5.139, 9.491], [5.649, 9.661, 0.011], [4.098, 4.259, 0.157], [5.944, 1.391, 8.909], [7.108, 9.479, 2.984], [6.935, 10.058, 6.461], [9.762, 9.918, 7.399], [3.005, 8.26, 3.556], [7.913, 3.835, 4.297], [2.042, 0.753, 3.593], [4.121, 2.13, 5.98], [4.569, 10.098, 2.545], [10.196, 2.133, 3.13], [5.879, 5.625, 3.03], [7.661, 8.313, 0.679], [3.427, 10.034, 5.341], [7.991, 4.952, 6.643], [1.029, 0.652, 1.051], [5.237, 3.279, 3.562], [7.369, 3.75, 1.537], [4.406, 4.94, 5.514], [10.03, 3.772, 0.262], [6.328, 0.977, 4.427], [3.715, 1.3, 0.212], [6.3, 1.374, 1.367]], "O": [[10.278, 4.778, 3.878], [0.69, 5.795, 6.588], [4.296, 7.591, 5.755], [2.095, 6.823, 1.108], [0.899, 0.909, 6.049], [1.725, 0.102, 8.896], [8.71, 0.728, 5.271], [0.244, 3.194, 8.055], [4.949, 7.587, 1.583], [8.859, 6.814, 2.533], [3.177, 8.99, 0.231], [3.818, 6.625, 9.458], [6.561, 3.033, 6.14], [2.302, 2.888, 1.978], [10.106, 6.715, 0.102], [10.216, 9.353, 10.403], [3.591, 4.235, 7.927], [9.832, 3.024, 5.752], [1.912, 2.615, 9.938], [2.038, 3.417, 5.86], [3.173, 5.562, 3.159], [8.28, 7.099, 7.687], [1.536, 7.843, 9.148], [5.861, 6.052, 7.983], [0.84, 6.965, 3.285], [8.271, 1.395, 8.028], [10.177, 9.302, 2.196], [3.874, 8.934, 8.11], [6.774, 6.965, 5.449], [7.563, 9.449, 9.032], [7.722, 2.484, 10.139]], "Si": [[3.321, 5.025, 9.319], [2.903, 8.38, 5.404], [3.568, 3.747, 6.375], [2.082, 0.906, 10.214], [8.25, 6.61, 6.109], [5.352, 0.887, 10.399], [1.147, 6.555, 10.274], [8.128, 10.09, 7.678], [2.328, 6.891, 2.722], [3.187, 8.153, 9.278], [6.749, 4.128, 3.111], [9.896, 6.337, 3.665], [4.53, 9.067, 1.13], [3.211, 2.929, 0.635], [9.576, 3.298, 4.097], [3.215, 10.022, 3.606], [6.11, 0.417, 2.83], [7.45, 5.711, 8.181], [8.463, 4.09, 0.133], [5.529, 2.373, 5.005], [1.162, 1.721, 2.461], [4.505, 4.857, 3.806], [0.642, 3.712, 9.556]], "Y": [[10.458, 9.799, 4.763], [5.573, 7.834, 3.762], [5.778, 5.759, 0.634], [4.859, 0.079, 7.147]]}}, "notes_on_the_results": {"known_limit": "Over the 6 cells of amorphous Si₅₄B₂₁Al₁₆Y₉ oxynitride with 47% N, 7 of the 52 B atoms have only two neighbours. The learned potential's fast quench often leaves such atoms, so boron's coordination here, and the properties that depend on it, needn't be a real glass's."}, "run_times": ["melt and quench on the learned potential PET-MAD-S 1.6 (with VASP's single points, to correct its pressure), 6 runs (100 to 102 atoms): 5,002 to 6,083 s each on 4 vCPUs (AMD EPYC, Intel Xeon).", "r²SCAN+rVV10 relaxation in VASP, 6 runs (100 to 102 atoms): 202 to 717 s each on 16 vCPUs (AMD EPYC, Intel Xeon).", "r²SCAN response to a field in VASP, 4 runs (100 to 102 atoms): 658 to 1,582 s each on 16 vCPUs (AMD EPYC, Intel Xeon).", "r²SCAN+rVV10 force constants in VASP, 4 runs (100 to 102 atoms): 645 to 818 s each on 16 vCPUs (AMD EPYC, Intel Xeon).", "r²SCAN+rVV10 elastic constants in VASP, 6 runs (100 to 102 atoms): 588 to 1,280 s each on 16 vCPUs (AMD EPYC, Intel Xeon).", "HSE06 levels in VASP, 4 runs (100 to 102 atoms): 114 to 254 s each on 16 vCPUs (AMD EPYC, Intel Xeon).", "r²SCAN optical spectrum in VASP, 4 runs (100 to 102 atoms): 377 to 656 s each on 16 vCPUs (AMD EPYC, Intel Xeon)."]}